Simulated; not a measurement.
{"formula": "Li3At2Cl", "space_group": "Imm2", "property": "relaxed structure and formation energy", "method": {"name": "r²SCAN+rVV10", "program": "our DFT code", "known_error": "On compounds with a large volume per atom in our tests, it missed measured formation enthalpies by 0.06 eV per atom and volumes by 1.7% on average."}, "notes": ["A learned potential took the relaxation's first steps, and DFT finished it. No distortion of lower symmetry was looked for, except any that an order of spins or orbitals brings, so the crystal may be unstable against one.", "The values with spin–orbit coupling rest on a further run, with no atom moved. All the others leave it out. In our tests on six compounds, our DFT code and VASP differed by 0.01 eV per atom on average in the coupling's effect on the formation energy.", "The hull is built from a list of measured and predicted phases of these elements, in the same method. Most of those were relaxed by a learned potential and then loosely by DFT, which in a few left the potential's cell as it was.", "A label such as Li1 counts that element's sites, in the structure's order.", "The formation energy is relative to bcc Li, solid At₂ (a calculated form, as the solid has never been made) and Cl₂ molecules.", "Our list of phases has no other structure of this formula, so none was compared.", "Nearly all the compounds of At from which the hull is built are copies of like elements' compounds, so a missing competing phase is likelier than usual.", "Spin–orbit coupling, left out unless a result names it, is strong in At. In our r²SCAN tests it raised four astatides' formation energies by 0.2 eV per At atom, lowered KAtF₄'s by as much, and narrowed the astatides' gaps by up to 0.9 eV.", "Astatine has no stable isotope, so this crystal is radioactive.", "The gap in r²SCAN+rVV10 is typically 20 to 30% too narrow, by our tests.", "With spin–orbit coupling a gap in r²SCAN+rVV10 is usually too narrow, so it needn't be nearer the real one than the gap without."], "values": {"formation_energy_eV_per_atom": -1.436, "energy_above_hull_meV_per_atom": 37, "band_gap_eV": 3.59, "gap_is_direct": false, "least_direct_gap_eV": 3.69, "density_g_per_cm3": 4.46, "volume_Å3_per_atom": 29.56, "magnetic_order": "none", "formation_energy_with_spin_orbit_eV_per_atom": -1.355, "band_gap_with_spin_orbit_eV": 3.0, "least_direct_gap_with_spin_orbit_eV": 3.0, "dimensions_of_bonding": 3, "is_polar": true, "nearest_neighbours_Å": {"Li–Cl": 2.35, "Li–At": 2.82}, "neighbours": {"Li1": "2 Cl at 2.45 Å (128° apart) and 2 At at 2.86 Å [LiCl₂At₂, with angles of 98, 107 and 128°]", "Li2": "1 Cl at 2.35 Å and 3 At (2 at 2.82 and 1 at 2.86 Å) [LiClAt₃ tetrahedron, angles 102 to 120°]", "At": "4 Li (2 at 2.82 and 2 at 2.86 Å)", "Cl": "4 Li (2 at 2.35 and 2 at 2.45 Å)"}, "shortest_distances_of_other_pairs_Å": {"Li–Li": 3.8}, "lowest_mixture_of_other_formulas": [{"formula": "LiAt", "space_group": "P6_3/mmc", "share_of_atoms": 0.667, "formation_energy_eV_per_atom": -1.147, "structure_is_by_analogy": true}, {"formula": "LiCl", "space_group": "Fm-3m", "share_of_atoms": 0.333, "formation_energy_eV_per_atom": -2.126, "structure_is_from": "the Materials Project"}], "energy_above_that_mixture_meV_per_atom": 37}, "structure": {"cell": {"a": 4.415, "b": 13.35, "c": 6.019}, "sites": [["Li", "2a", 0, 0, 0], ["Li", "4d", 0, 0.3543, 0.1016], ["At", "4d", 0, 0.1617, 0.3116], ["Cl", "2b", 0, 0.5, 0.3215]], "relaxed_in": "r²SCAN+rVV10", "before_relaxation": {"source": "a guess, made by putting other elements into another crystal's structure, with its cell estimated from like compounds, by learned potentials and a fit to DFT's volumes", "space_group": "Imm2", "cell": {"a": 4.419, "b": 13.373, "c": 6.16}, "sites": [["Li", "2a", 0, 0, 0], ["Li", "4d", 0, 0.3561, 0.1038], ["At", "4d", 0, 0.1625, 0.312], ["Cl", "2b", 0, 0.5, 0.3262]]}}, "notes_on_the_results": {"notes": ["The relaxed crystal is itself among the listed phases, one built by analogy with a form of Li₃I₂Cl.", "No moments survive from a start with parallel spins.", "The band gap is indirect, from the zone-boundary point k = (0, 1, 0) to Γ. The least direct gap lies at Γ. Here k is in the reciprocal axes of the conventional cell."]}, "run_times": {"relaxation_and_ground_state": ["The learned potential PET-MAD, first guess at the structure, which DFT may not use (6 atoms): 10 s on 4 vCPUs (AMD EPYC).", "Our DFT code, r²SCAN+rVV10 single point, 3 runs (6 atoms): from 22 s (48 k-points) to 62 s (48 k-points, spin-polarised) on 4 vCPUs (Intel Xeon), summing to 2.0 min.", "Our DFT code, r²SCAN+rVV10 relaxation (6 atoms, 48 k-points, 15 steps): 4.4 min on 4 vCPUs (Intel Xeon).", "Our DFT code, r²SCAN+rVV10 single point with band energies, 2 runs (6 atoms, 48 k-points): 31 s (bands at 8 k-points) and 46 s (bands at 78 k-points) on 4 vCPUs (Intel Xeon).", "Our DFT code, r²SCAN+rVV10+SOC single point with band energies (6 atoms, 48 k-points, bands at 7 k-points): 65 s on 4 vCPUs (Intel Xeon).", "Our DFT code, r²SCAN+rVV10+SOC single point with band energies (6 atoms, 48 k-points, with a search for the band edges over many further k-points): 69 s on 16 vCPUs (Intel Xeon).", "Together these used 54 vCPU-minutes."]}}